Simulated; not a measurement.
{"formula": "MgS", "space_group": "F-43m", "property": "the band gap in LAK, TASK, mTASK or HLE17, semilocal stand-ins for a hybrid", "method": {"name": "a meta-GGA made for gaps, starting from the crystal as relaxed in r²SCAN", "program": "VASP 6.6.1", "settings": {"functional": "TASK"}, "run_in": "TASK", "in_general": "Each meta-GGA is self-consistent on the ground state's structure and magnetic order, without spin–orbit coupling. Against measured gaps, our mean signed errors for s–p semiconductors and for insulators over 4.5 eV were: TASK +0.1 and −0.5 eV, mTASK +0.4 and +0.5, LAK −0.2 and −2.4, HLE17 −0.3 and −1.7, and r²SCAN −0.6 and −2.5. All were low for oxides with empty d shells, and TASK averaged −0.7 in oxides and fluorides. VASP gives the levels, and our own scripts find the band edges. Any check in GPAW calls Libxc through a wrapper of our own for LAK and HLE17, and makes some of its PAW files afresh."}, "structure": {"cell": {"a": 5.663}, "sites": [["Mg", "4a", 0, 0, 0], ["S", "4c", 0.25, 0.25, 0.25]], "relaxed_in": "r²SCAN", "starting_structure": "a calculated one from the Open Quantum Materials Database"}, "values": {"band_gap_in_TASK_in_eV": 5.58, "excess_of_the_least_direct_gap_over_the_band_gap_in_TASK_in_eV": 0.4}, "notes_on_the_results": {"notes": ["Band gap in TASK, by VASP, on the structure that r²SCAN gave: 5.58 eV, indirect, from Γ to X. The least direct gap is 5.97 eV, at Γ.", "Band gap in r²SCAN itself, by our DFT code in the ground state: 4.14 eV, direct, at Γ."]}, "run_times": {"this_calculation": ["VASP, TASK ground state and band-edge search (2 atoms, 6×6×6 k-mesh): 37 s on 16 vCPUs (AMD EPYC)."]}}